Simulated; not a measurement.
{"formula": "CrTiO4", "space_group": "P2/c", "property": "Bader charges", "method": {"name": "r²SCAN+U (U = 1 eV on Cr and 1.4 eV on Ti), with Bader's analysis of the density", "program": "our DFT code", "known_error": "In our tests on over 100 crystals, our DFT code's and VASP's mean charges of an element differed by 0.01 e in the median, and by about 0.3 e at most, in perchlorates, where our DFT code's match a calculation with all the electrons."}, "notes": ["A Bader charge is not an oxidation state: in a salt it's usually smaller, and in an alloy it also counts how the atoms share the space.", "Our own script averages the atoms' charges, and gives any maximum of the density on a bond between two like atoms of a non-metal or metalloid to those atoms.", "The remaining notes are on the crystal's structure and ground state.", "r²SCAN+U can choose the wrong magnetic order, or give one to a crystal that really has none."], "structure": {"cell": {"a": 4.447, "b": 5.384, "c": 4.93, "beta": 91.93}, "sites": [["Cr", "2e", 0, 0.1534, 0.25], ["Ti", "2f", 0.5, 0.6695, 0.25], ["O", "4g", 0.2252, 0.1177, 0.9196], ["O", "4g", 0.2679, 0.3764, 0.4094]], "relaxed_in": "r²SCAN+U (U = 1 eV on Cr and 1.4 eV on Ti)", "starting_structure": "a calculated one from the Alexandria database"}, "values": {"mean_charges_e": {"Cr": 2.11, "Ti": 2.4, "O": -1.13}, "mean_basin_volumes_Å3": {"Cr": 6.8, "Ti": 6.8, "O": 11.3}}, "ground_state": {"method": "r²SCAN+U", "program": "our DFT code", "energy_above_hull_meV_per_atom": 67, "magnetic_order": "ferromagnetic"}, "notes_on_the_results": {"notes": ["The remaining notes are on the crystal's structure and ground state.", "Another structure of this formula, one from Alexandria in space group P2_1/c, lies 17 meV per atom below the crystal.", "In our tests on oxides of tetravalent or pentavalent Cr, so narrow a gap in r²SCAN with a U was typically a quarter of HSE06's. So it may be several times too narrow, though the only one that we could set against measurement was too wide."]}, "run_times": {"this_property": ["Our DFT code, r²SCAN+U single point with Bader charges (12 atoms, 336 k-points, spin-polarised): 25 s on 16 vCPUs (AMD EPYC)."]}}